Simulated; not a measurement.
{"formula": "ZnSc2O4", "space_group": "Fd-3m", "property": "refractive index and optical absorption", "method": {"name": "r²SCAN by independent particles, moved to HSE06's gap, without excitons, local fields, phonons or spin–orbit coupling", "program": "dft", "known_error": "In our tests on 54 crystals with direct gaps over 1.2 eV, it missed the refractive index measured below the gap by 3% on average, while Abbe numbers were about a quarter too high, and absorption near the edge was often only half the measured."}, "notes": ["The remaining notes are on the crystal's structure and ground state.", "The gap in r²SCAN is typically 20 to 30% too narrow, by our tests."], "values": {"refractive_index_at_long_wavelengths": 1.95, "electronic_permittivity": 3.82, "refractive_index_at_589_nm": 1.99, "abbe_number": 38, "onset_of_direct_absorption_at_1_per_μm_eV": 4.91, "onset_above_band_gap_eV": 0.02, "onset_of_direct_absorption_at_10_per_μm_eV": 6.28, "direct_absorption_at_589_nm_per_μm": 0, "efficiency_of_an_ideal_solar_cell_0.5_μm_thick_by_direct_absorption_percent": 0.0}, "structure": {"origin_choice": 2, "cell": {"a": 8.727}, "sites": [["Zn", "8a", 0.125, 0.125, 0.125], ["Sc", "16d", 0.5, 0.5, 0.5], ["O", "32e", 0.2587, 0.2587, 0.2587]], "relaxed_in": "r²SCAN", "starting_structure": "a calculated one from the Open Quantum Materials Database"}, "ground_state": {"method": "r²SCAN", "program": "dft", "energy_above_hull_meV_per_atom": 41, "magnetic_order": "none"}, "notes_on_the_results": {"notes": ["Every transition is moved up by 1.22 eV, which makes the least direct gap 4.88 eV, as in HSE06. That is also its band gap.", "The transition across r²SCAN's least direct gap, at Γ, is allowed: its Kane energy 2|p|²/m is 2.99 eV, as a mean over polarisations. That is summed over the 3 transitions within about 0.03 eV of the lowest.", "Up to 12 eV, the mean ε₂, smoothed, has peaks of 6.7 at 7.0 eV, 4.5 at 9.2 eV and 8.5 at 10.5 eV.", "The onsets share the error of HSE06's gap. In our tests on crystals other than halides to which it gave 4 to 6 eV, HSE06 missed 14 measured band gaps by 0.4 eV on average, nearly always too narrow, and 28 edges of absorption by as much, either way."]}, "run_times": {"this_property": ["HSE06 single point (14 atoms, 3×3×3 k-mesh): 7 s on 16 vCPUs (AMD EPYC).", "r²SCAN single point with independent-particle optics, 2 runs (14 atoms, 5×5×5 k-mesh): 4 s (1 k-point for the optics, 44 empty bands) and 33 s (59 empty bands) on 4 vCPUs (AMD EPYC).", "Together these used 4.3 vCPU-minutes."]}}